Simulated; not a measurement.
{"material": "P6₃/mmc VP(10-10) on P4₂/nmc Nb₄O₅(100)", "family": "joints between two conductors", "design": {"substrate": "Nb4O5", "film": "VP", "fit": 1}, "method": "One abrupt interface between two stoichiometric slabs in vacuum, at 0 K, with the film strained to the substrate. Indices are on the axes of each space group's standard setting. Each crystal was relaxed beforehand in r²SCAN+rVV10 in VASP. The learned potential PET-MAD ranked its faces and endings, and with D3 chose the arrangement, and but for magnetic metals and some other magnets set the film's thinning and inner displacements and each slab's far face, which DFT holds as they are. r²SCAN+rVV10 in our DFT code (PAW, 480 eV, dipole correction) relaxed up to 6 Å on each side of the interface, and the same atoms of each slab alone, for up to three pairs of endings. The values are those of the pair with the highest work of separation less the cost of its two cuts, which is the potential's less what the bare slabs gain in DFT.", "check_against_measurements": {"summary": "The works were compared with published values for 30 pairs. The 6 pairs of solid elements, whose values rest on estimated surface energies, were 0.27 J/m² off (root mean square), but the 24 of a metal on a carbide, nitride or boride, mostly measured as liquid drops and then raised by 28% (the median by which the solid metals' calculated surface energies exceed their liquids' measured surface tensions), were 1.3 J/m² too high on average, and their differences hardly beat predicting none (1.15 against 1.26 J/m²). The work functions of 41 faces, nearly all of elements, were 0.31 eV off, and 0.11 eV too low on average. Works between other compounds, and the distance, are unchecked. About a fifth of the library was added after this comparison: most of its magnets, ordered alloys and semimetals, every crystal of over 24 atoms, and those with Pr, Nd or a noble gas.", "properties": {"work of separation": {"bar": "missed, with an error in a change of 1.18 J/m², against a bar of 0.45 and 1.44 for predicting no change", "least_change_taken_as_resolved": "1.45 J/m²"}, "contact potential": {"bar": "missed, with an error in a change of 0.41 eV, against a bar of 0.30 and 0.82 for predicting no change", "least_change_taken_as_resolved": "0.45 eV"}}}, "warnings": ["Nothing tests how far the two crystals would react in time, or whether this interface could be grown. Other faces, endings or oxygen contents can give very different values."], "caution": "Some of these results are doubtful; see the notes after them.", "substrate": {"formula": "Nb4O5", "space_group": "P4_2/nmc", "lattice_lengths_A": [6.645, 6.645, 4.8], "face": "(100)", "cells_in_the_ending": 1, "outer_planes_before_relaxing": "Nb₂O, NbO₂ at 1.4 Å, NbO₂ at 1.9 Å", "on_the_relaxed_bare_face": "each element's outermost atom lies at a depth of 0.0 Å for O and 1.1 Å for Nb", "bare_work_function_eV": 4.22}, "film": {"formula": "VP", "space_group": "P6_3/mmc", "lattice_lengths_A": [3.137, 3.137, 6.195], "face": "(10-10)", "cells_in_the_ending": 1, "outer_planes_before_relaxing": "P, V₂ at 0.9 Å, P at 1.8 Å, P at 2.7 Å", "on_the_relaxed_bare_face": "each element's outermost atom lies at a depth of 0.0 Å for P and 1.1 Å for V", "note": "The lattice lengths are the unstrained crystal's, and the bare levels the strained film's.", "bare_work_function_eV": 4.95}, "fit": "5 cells of VP(10-10) on 3 of Nb₄O₅(100), with [1-21-3] along [010], in 95.7 Å² and 208 atoms; the film is strained by +2.9% and −4.3% in the plane and +1.4% along its normal", "values": {"work_of_separation_J_per_m2": 2.95, "shortest_distance_across_A": 1.72, "contact_potential_eV": 0.73}, "standard_errors": {}, "definitions": {"work_of_separation_J_per_m2": "The energy to part the interface into two relaxed slabs, with the film still strained.", "shortest_distance_across_A": "The shortest distance between an atom of the substrate and one of the film.", "contact_potential_eV": "The film's work function less the substrate's, on the bare faces that join."}, "search": ["the learned potential PET-MAD, with D3's dispersion, relaxed 30 placings of 3 pairs of endings, and has a work of separation of 2.92 J/m² for this one", "Nb₄O₅ ends, before relaxing and in one cell of its face, in Nb₂O, NbO₂ at 1.4 Å, NbO₂ at 1.9 Å", "VP ends, before relaxing and in one cell of its face, in P, V₂ at 0.9 Å, P at 1.8 Å, P at 2.7 Å"], "other_endings": ["in the same DFT with Nb₄O₅ ending in NbO₂, Nb₂O at 1.4 Å, NbO₂ at 2.8 Å, which ranks 1.43 J/m² behind: contact potential +1.07 eV and work of separation 1.63 J/m², with a bare work function of 3.88 eV for Nb₄O₅ and P–O nearest across (its joined cell's furthest atom, of O, moved 2.65 Å; less sure, for a rearranged joined cell and a rearranged bare slab)"], "bonding": "shortest distance across 1.72 Å (P–O, the film's atom first); contacts within 1.17 times their covalent radii and 0.7 Å of both atoms' shortest: P–O 1.0 per nm² at 1.72 Å, V–O 3.1 per nm² at 2.04–2.09 Å, P–Nb 11.5 per nm² at 2.37–3.04 Å, V–Nb 10.5 per nm² at 2.56–3.34 Å", "structure": {"cell_A": [[0.0, 6.645, 0.0], [-14.4, 0.0, 0.0], [0.0, 0.0, 40.32]], "symbols": "Nb O O O O Nb Nb Nb O Nb O O O O Nb Nb Nb O Nb O O O O Nb Nb Nb O Nb O O O O Nb Nb Nb O Nb O O O O Nb Nb Nb O Nb O O O O Nb Nb Nb O Nb O O O O Nb Nb Nb O Nb O O O O Nb Nb Nb O Nb O O O O Nb Nb Nb O Nb O O O O Nb Nb Nb O Nb O O O O Nb Nb Nb O Nb O O O O Nb Nb Nb O P V V P P V V P P V V P P V V P P V V P P V V P P V V P P V V P P V V P P V V P P V V P P V V P P V V P P V V P P V V P P V V P P V V P P V V P P V V P P V V P P V V P P V V P P V V P P V V P P V V P", "substrate_atoms": 108, "positions_from_the_learned_potential_A": [[-5.77, 3.32, 7.45], [-9.68, 1.56, 7.12], [-9.67, 5.09, 7.12], [-7.2, 1.93, 7.59], [-7.2, 4.71, 7.6], [-6.18, 0.0, 7.72], [-8.57, 5.3, 8.94], [-8.57, 1.34, 8.94], [-9.57, 3.32, 9.07], [-6.19, 0.0, 10.34], [-7.19, 1.88, 10.42], [-7.19, 4.76, 10.42], [-9.59, 1.43, 10.88], [-9.59, 5.21, 10.88], [-5.81, 3.32, 11.01], [-8.18, 4.68, 12.31], [-8.18, 1.96, 12.31], [-7.2, 0.0, 12.31], [-5.78, 3.32, 13.67], [-9.6, 1.42, 13.73], [-9.6, 5.23, 13.73], [-7.2, 1.88, 14.2], [-7.2, 4.74, 14.18], [-6.21, 6.63, 14.24], [-8.62, 5.28, 15.59], [-8.64, 1.35, 15.6], [-9.67, 3.3, 15.7], [-6.23, 6.6, 16.9], [-7.16, 1.89, 16.92], [-7.12, 4.66, 16.92], [-9.64, 1.4, 17.5], [-9.59, 5.22, 17.47], [-5.75, 3.27, 17.68], [-8.09, 4.81, 18.75], [-8.07, 1.57, 18.76], [-8.37, 6.47, 19.85], [-0.97, 3.32, 7.45], [-4.88, 1.56, 7.12], [-4.87, 5.09, 7.12], [-2.4, 1.93, 7.59], [-2.4, 4.71, 7.6], [-1.38, 0.0, 7.72], [-3.77, 5.3, 8.94], [-3.77, 1.34, 8.94], [-4.77, 3.32, 9.07], [-1.39, 0.0, 10.34], [-2.39, 1.88, 10.42], [-2.39, 4.76, 10.42], [-4.79, 1.43, 10.88], [-4.79, 5.21, 10.88], [-1.01, 3.32, 11.01], [-3.38, 4.68, 12.31], [-3.38, 1.96, 12.31], [-2.4, 0.0, 12.31], [-0.98, 3.32, 13.67], [-4.8, 1.42, 13.73], [-4.8, 5.23, 13.73], [-2.39, 1.91, 14.19], [-2.4, 4.74, 14.22], [-1.43, 0.01, 14.26], [-3.75, 5.23, 15.7], [-3.76, 1.36, 15.61], [-4.85, 3.36, 15.7], [-1.38, 0.03, 16.98], [-2.36, 1.98, 17.05], [-2.36, 4.75, 17.13], [-4.8, 1.38, 17.36], [-4.8, 5.21, 17.63], [-0.93, 3.33, 17.73], [-3.59, 4.78, 19.28], [-3.55, 2.02, 18.91], [-2.49, 0.08, 18.79], [-10.57, 3.32, 7.45], [-0.08, 1.56, 7.12], [-0.07, 5.09, 7.12], [-12.0, 1.93, 7.59], [-12.0, 4.71, 7.6], [-10.98, 0.0, 7.72], [-13.37, 5.3, 8.94], [-13.37, 1.34, 8.94], [-14.37, 3.32, 9.07], [-10.99, 0.0, 10.34], [-11.99, 1.88, 10.42], [-11.99, 4.76, 10.42], [-14.39, 1.43, 10.88], [-14.39, 5.21, 10.88], [-10.61, 3.32, 11.01], [-12.98, 4.68, 12.31], [-12.98, 1.96, 12.31], [-12.0, 0.0, 12.31], [-10.58, 3.32, 13.67], [0.0, 1.42, 13.73], [0.0, 5.23, 13.73], [-12.02, 1.91, 14.22], [-12.0, 4.76, 14.18], [-11.04, 0.02, 14.23], [-13.43, 5.29, 15.6], [-13.42, 1.39, 15.69], [-0.15, 3.28, 15.79], [-11.04, 0.0, 16.94], [-11.99, 1.92, 17.08], [-11.91, 4.69, 16.85], [-14.35, 1.45, 17.72], [-0.01, 5.18, 17.47], [-10.55, 3.33, 17.69], [-12.81, 4.88, 18.73], [-12.78, 2.0, 19.17], [-11.77, 0.15, 19.02], [-0.93, 3.14, 33.2], [-0.18, 1.23, 32.09], [-13.2, 3.72, 32.09], [-13.89, 5.8, 31.37], [-13.89, 2.48, 30.31], [-1.66, 1.8, 29.45], [-0.2, 4.49, 29.45], [-0.93, 6.46, 28.53], [-0.93, 3.14, 27.64], [-0.21, 1.15, 26.72], [-13.17, 3.81, 26.71], [-13.89, 5.8, 25.79], [-13.87, 2.48, 24.9], [-1.65, 1.84, 24.03], [-0.19, 4.48, 24.03], [-0.92, 6.49, 23.18], [-0.87, 3.17, 22.22], [-0.28, 1.15, 21.41], [-13.22, 3.82, 21.29], [-14.1, 5.83, 20.47], [-3.81, 4.47, 33.2], [-3.06, 2.56, 32.09], [-1.68, 5.05, 32.09], [-2.37, 0.48, 31.37], [-2.37, 3.81, 30.31], [-4.54, 3.12, 29.45], [-3.08, 5.82, 29.45], [-3.81, 1.15, 28.53], [-3.81, 4.47, 27.64], [-3.09, 2.48, 26.72], [-1.65, 5.14, 26.71], [-2.37, 0.48, 25.79], [-2.38, 3.82, 24.9], [-4.54, 3.16, 23.95], [-3.11, 5.8, 23.96], [-3.79, 1.18, 23.05], [-3.85, 4.51, 22.03], [-2.9, 2.52, 21.37], [-1.65, 5.16, 21.49], [-2.34, 0.43, 20.44], [-6.69, 5.8, 33.2], [-5.94, 3.89, 32.09], [-4.56, 6.38, 32.09], [-5.25, 1.81, 31.37], [-5.25, 5.13, 30.31], [-7.42, 4.45, 29.45], [-5.96, 0.5, 29.45], [-6.69, 2.48, 28.53], [-6.69, 5.8, 27.64], [-5.97, 3.81, 26.72], [-4.53, 6.46, 26.71], [-5.25, 1.81, 25.79], [-5.24, 5.14, 24.89], [-7.39, 4.47, 23.99], [-5.97, 0.47, 23.95], [-6.66, 2.48, 23.04], [-6.61, 5.72, 22.12], [-5.87, 3.69, 21.12], [-4.56, 6.6, 21.26], [-5.77, 1.56, 19.89], [-9.57, 0.48, 33.2], [-8.82, 5.22, 32.09], [-7.44, 1.06, 32.09], [-8.13, 3.14, 31.37], [-8.13, 6.46, 30.31], [-10.3, 5.78, 29.45], [-8.84, 1.83, 29.45], [-9.57, 3.81, 28.53], [-9.57, 0.48, 27.64], [-8.85, 5.14, 26.72], [-7.41, 1.15, 26.71], [-8.13, 3.14, 25.79], [-8.12, 6.46, 24.9], [-10.3, 5.79, 24.01], [-8.85, 1.8, 23.98], [-9.57, 3.8, 23.13], [-9.73, 0.48, 22.19], [-8.86, 5.19, 21.36], [-7.54, 1.06, 21.37], [-8.14, 3.17, 20.56], [-12.45, 1.81, 33.2], [-11.7, 6.55, 32.09], [-10.32, 2.39, 32.09], [-11.01, 4.47, 31.37], [-11.01, 1.15, 30.31], [-13.18, 0.47, 29.45], [-11.72, 3.16, 29.45], [-12.45, 5.14, 28.53], [-12.45, 1.81, 27.64], [-11.73, 6.46, 26.72], [-10.29, 2.48, 26.71], [-11.01, 4.47, 25.79], [-11.02, 1.15, 24.9], [-13.15, 0.49, 23.96], [-11.74, 3.13, 23.93], [-12.42, 5.15, 23.01], [-12.45, 1.78, 22.01], [-11.8, 6.4, 21.01], [-10.26, 2.5, 21.38], [-10.86, 4.27, 20.11]], "relaxed_positions_A": [[-5.77, 3.32, 7.45], [-9.68, 1.56, 7.12], [-9.67, 5.09, 7.12], [-7.2, 1.93, 7.59], [-7.2, 4.71, 7.6], [-6.18, 0.0, 7.72], [-8.57, 5.3, 8.94], [-8.57, 1.34, 8.94], [-9.57, 3.32, 9.07], [-6.19, 0.0, 10.34], [-7.19, 1.88, 10.42], [-7.19, 4.76, 10.42], [-9.59, 1.43, 10.88], [-9.59, 5.21, 10.88], [-5.81, 3.32, 11.01], [-8.18, 4.68, 12.31], [-8.18, 1.96, 12.31], [-7.2, 0.0, 12.31], [-5.78, 3.32, 13.67], [-9.6, 1.42, 13.73], [-9.6, 5.23, 13.73], [-7.2, 1.89, 14.21], [-7.2, 4.74, 14.2], [-6.21, 6.63, 14.27], [-8.61, 5.28, 15.61], [-8.63, 1.35, 15.61], [-9.67, 3.3, 15.72], [-6.22, 6.6, 16.93], [-7.18, 1.89, 16.94], [-7.12, 4.67, 16.95], [-9.63, 1.4, 17.52], [-9.59, 5.22, 17.5], [-5.77, 3.27, 17.67], [-8.09, 4.82, 18.78], [-8.08, 1.58, 18.78], [-8.4, 6.48, 19.9], [-0.97, 3.32, 7.45], [-4.88, 1.56, 7.12], [-4.87, 5.09, 7.12], [-2.4, 1.93, 7.59], [-2.4, 4.71, 7.6], [-1.38, 0.0, 7.72], [-3.77, 5.3, 8.94], [-3.77, 1.34, 8.94], [-4.77, 3.32, 9.07], [-1.39, 0.0, 10.34], [-2.39, 1.88, 10.42], [-2.39, 4.76, 10.42], [-4.79, 1.43, 10.88], [-4.79, 5.21, 10.88], [-1.01, 3.32, 11.01], [-3.38, 4.68, 12.31], [-3.38, 1.96, 12.31], [-2.4, 0.0, 12.31], [-0.98, 3.32, 13.67], [-4.8, 1.42, 13.73], [-4.8, 5.23, 13.73], [-2.39, 1.91, 14.21], [-2.39, 4.74, 14.22], [-1.42, 0.01, 14.29], [-3.76, 5.24, 15.69], [-3.77, 1.34, 15.63], [-4.88, 3.35, 15.72], [-1.41, 0.0, 17.03], [-2.39, 1.96, 17.14], [-2.3, 4.71, 17.06], [-4.82, 1.4, 17.39], [-4.75, 5.18, 17.6], [-0.87, 3.33, 17.54], [-3.82, 4.77, 19.44], [-3.6, 1.96, 18.96], [-2.6, -0.03, 18.86], [-10.57, 3.32, 7.45], [-0.08, 1.56, 7.12], [-0.07, 5.09, 7.12], [-12.0, 1.93, 7.59], [-12.0, 4.71, 7.6], [-10.98, 0.0, 7.72], [-13.37, 5.3, 8.94], [-13.37, 1.34, 8.94], [-14.37, 3.32, 9.07], [-10.99, 0.0, 10.34], [-11.99, 1.88, 10.42], [-11.99, 4.76, 10.42], [-14.39, 1.43, 10.88], [-14.39, 5.21, 10.88], [-10.61, 3.32, 11.01], [-12.98, 4.68, 12.31], [-12.98, 1.96, 12.31], [-12.0, 0.0, 12.31], [-10.58, 3.32, 13.67], [0.0, 1.42, 13.73], [0.0, 5.23, 13.73], [-12.01, 1.91, 14.23], [-12.0, 4.76, 14.19], [-11.02, 0.01, 14.25], [-13.4, 5.35, 15.59], [-13.39, 1.34, 15.69], [-0.12, 3.29, 15.78], [-11.01, 0.0, 16.95], [-11.99, 1.87, 17.11], [-11.91, 4.7, 16.88], [-14.38, 1.42, 17.74], [0.02, 5.21, 17.48], [-10.58, 3.32, 17.69], [-12.81, 4.86, 18.76], [-12.73, 1.98, 19.23], [-11.8, 0.12, 19.06], [-0.99, 3.12, 33.33], [-0.24, 1.21, 32.22], [-13.26, 3.7, 32.22], [-13.95, 5.78, 31.49], [-13.95, 2.45, 30.44], [-1.72, 1.77, 29.58], [-0.26, 4.47, 29.58], [-0.99, 6.44, 28.65], [-0.99, 3.12, 27.77], [-0.27, 1.13, 26.84], [-13.23, 3.78, 26.84], [-13.95, 5.78, 25.91], [-13.93, 2.46, 25.01], [-1.69, 1.8, 24.13], [-0.25, 4.46, 24.13], [-0.98, 6.46, 23.23], [-0.92, 3.13, 22.3], [-0.34, 1.13, 21.42], [-13.26, 3.78, 21.3], [-14.15, 5.78, 20.5], [-3.87, 4.45, 33.33], [-3.12, 2.54, 32.22], [-1.74, 5.03, 32.22], [-2.43, 0.46, 31.49], [-2.43, 3.78, 30.44], [-4.6, 3.1, 29.58], [-3.14, 5.8, 29.58], [-3.87, 1.13, 28.65], [-3.87, 4.45, 27.77], [-3.15, 2.45, 26.84], [-1.71, 5.11, 26.84], [-2.43, 0.46, 25.91], [-2.44, 3.79, 25.02], [-4.61, 3.14, 24.03], [-3.17, 5.78, 24.06], [-3.82, 1.16, 23.14], [-3.93, 4.48, 22.15], [-2.92, 2.53, 21.37], [-1.72, 5.12, 21.54], [-2.42, 0.4, 20.52], [-6.75, 5.78, 33.33], [-6.0, 3.87, 32.22], [-4.62, 6.36, 32.22], [-5.31, 1.79, 31.49], [-5.31, 5.11, 30.44], [-7.48, 4.43, 29.58], [-6.02, 0.48, 29.58], [-6.75, 2.46, 28.65], [-6.75, 5.78, 27.77], [-6.03, 3.78, 26.84], [-4.59, 6.44, 26.84], [-5.31, 1.79, 25.91], [-5.3, 5.11, 25.01], [-7.45, 4.44, 24.1], [-6.01, 0.45, 24.06], [-6.74, 2.45, 23.14], [-6.68, 5.72, 22.24], [-5.95, 3.68, 21.27], [-4.65, 6.59, 21.35], [-5.81, 1.54, 19.94], [-9.63, 0.46, 33.33], [-8.88, 5.2, 32.22], [-7.5, 1.04, 32.22], [-8.19, 3.12, 31.49], [-8.19, 6.44, 30.44], [-10.36, 5.76, 29.58], [-8.9, 1.81, 29.58], [-9.63, 3.78, 28.65], [-9.63, 0.46, 27.77], [-8.91, 5.11, 26.84], [-7.47, 1.13, 26.84], [-8.19, 3.12, 25.91], [-8.18, 6.44, 25.02], [-10.37, 5.77, 24.11], [-8.92, 1.78, 24.09], [-9.63, 3.8, 23.2], [-9.79, 0.44, 22.27], [-8.91, 5.17, 21.38], [-7.61, 1.05, 21.39], [-8.19, 3.16, 20.62], [-12.51, 1.79, 33.33], [-11.76, 6.53, 32.22], [-10.38, 2.37, 32.22], [-11.07, 4.45, 31.49], [-11.07, 1.13, 30.44], [-13.24, 0.44, 29.58], [-11.78, 3.14, 29.58], [-12.51, 5.11, 28.65], [-12.51, 1.79, 27.77], [-11.79, 6.44, 26.84], [-10.35, 2.46, 26.84], [-11.07, 4.45, 25.91], [-11.09, 1.12, 25.01], [-13.21, 0.47, 24.04], [-11.79, 3.1, 24.01], [-12.49, 5.12, 23.07], [-12.51, 1.75, 22.09], [-11.83, 6.39, 21.08], [-10.31, 2.47, 21.48], [-10.88, 4.21, 20.14]], "largest_force_eV_per_A": 0.068}, "notes_on_the_results": {"warnings": ["The joined cell has rearranged, moving an atom of O in Nb₄O₅ by 1.5 Å, and another search could end elsewhere.", "Alone, the slab of Nb₄O₅ has rearranged, moving an atom of O by 1.3 Å. Its bare levels are that slab's, and the work is measured against it."]}, "run_times": ["structure search with the learned potential PET-MAD and D3 (208 atoms): 631 s on 16 vCPUs (AMD EPYC).", "r²SCAN+rVV10 relaxation of a slab in our DFT code, 5 runs (100 to 208 atoms): 263 to 3,046 s each on 16 vCPUs (Intel Xeon).", "r²SCAN+rVV10 single point of a slab in our DFT code, 2 runs (208 atoms): 144 to 167 s each on 60 vCPUs (AMD EPYC).", "r²SCAN+rVV10 single point of a slab in our DFT code, 3 runs (100 to 108 atoms): 82 to 180 s each on 16 vCPUs (Intel Xeon)."]}